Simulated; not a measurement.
{"formula": "LiAgPtCl6", "space_group": "P-31c", "property": "spin–orbit splittings at the band edges", "method": {"name": "r²SCAN with spin–orbit coupling", "program": "dft", "known_error": "In our tests on 11 semiconductors with no atom heavier than tellurium, r²SCAN's split-off energies were typically 5% under the measured ones (in Carrier and Wei, arXiv:cond-mat/0403409), while its gaps are usually too narrow, and its spin splittings have had only one test against measurement (Sakano et al., arXiv:1205.3005)."}, "notes": ["The bands, and so the gap, were made self-consistent with spin–orbit coupling, with no atom moved.", "The crystal has an inversion, which with time reversal keeps every level twofold, so no band's spins are split.", "Coordinates of k are in the reciprocal axes of the conventional cell.", "The remaining notes are on the crystal's structure and ground state.", "r²SCAN puts Cu's and Ag's filled d levels too high, so such a compound's gap is typically 1 to 2 eV too narrow, and can close."], "values": {"r²SCAN_gap_without_the_coupling_eV": 1.53, "r²SCAN_gap_with_the_coupling_eV": 1.52, "valence_top_at": "Γ", "conduction_bottom_at": "near k = (0.42, −0.21, 0.33)", "valence_spin_splitting_meV": 0, "valence_spin_splitting_coefficient_α_eV_Å": 0, "conduction_spin_splitting_meV": 0, "conduction_spin_splitting_coefficient_α_eV_Å": 0}, "structure": {"cell": {"a": 6.262, "c": 11.66}, "sites": [["Li", "2c", "1/3", "2/3", 0.25], ["Ag", "2b", 0, 0, 0], ["Pt", "2d", "2/3", "1/3", 0.25], ["Cl", "12i", 0.0227, 0.3667, 0.6339]], "relaxed_in": "r²SCAN", "starting_structure": "a calculated one from the Alexandria database"}, "ground_state": {"method": "r²SCAN", "program": "dft", "energy_above_hull_meV_per_atom": 17, "magnetic_order": "none"}, "notes_on_the_results": {"notes": ["Without the coupling, neither edge is a threefold level that lies clear of the other bands, so no split-off energy is given."]}, "run_times": {"this_property": ["r²SCAN+SOC single point with band energies (18 atoms, 32 k-points, with a search for the band edges over many further k-points): 10 s on 16 vCPUs (AMD EPYC)."]}}